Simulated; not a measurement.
{"formula": "MgCd2Se2S", "space_group": "Cmc2_1", "property": "quasiparticle band gap", "method": {"name": "G₀W₀ from r²SCAN, without phonons or spin–orbit coupling, but for the values that name the coupling", "program": "dft", "known_error": "In our tests on 44 semiconductors without heavy atoms, none an oxide, G₀W₀ from r²SCAN missed the measured band gap by 0.15 eV on average, and was more often too wide."}, "notes": ["For the gap with spin–orbit coupling, each band edge is moved as the coupling moves it in r²SCAN.", "The DFT code gives the quasiparticle levels, and our own scripts extrapolate them in plane waves and k-points and interpolate them onto a denser mesh of k-points."], "values": {"band_gap_eV": 2.9, "gap_type": "direct", "valence_top_at": "Γ", "conduction_bottom_at": "Γ", "least_direct_gap_eV": 2.9, "numerical_error_eV": 0.06, "quasiparticle_weight_at_valence_top": 0.78, "quasiparticle_weight_at_conduction_bottom": 0.81, "gap_between_the_same_states_in_r²SCAN_eV": 2.02, "gap_between_the_same_states_with_bare_exchange_eV": 8.0, "band_gap_with_spin_orbit_eV": 2.82, "least_direct_gap_with_spin_orbit_eV": 2.82}, "structure": {"cell": {"a": 12.679, "b": 7.286, "c": 6.844}, "sites": [["Mg", "4a", 0, 0.153, 0], ["Cd", "8b", 0.1608, 0.3266, 0.4818], ["Se", "8b", 0.1607, 0.327, 0.869], ["S", "4a", 0, 0.1538, 0.3571]], "relaxed_in": "r²SCAN+rVV10", "starting_structure": "a calculated one from the Alexandria database"}, "ground_state": {"method": "r²SCAN+rVV10", "program": "dft", "energy_above_hull_meV_per_atom": 42, "band_gap_eV": 1.96, "magnetic_order": "none"}, "notes_on_the_results": {"notes": ["G₀W₀ starts from r²SCAN without rVV10, whose gap on this structure is 2.02 eV.", "On 27 k-points, with the screening and the empty bands cut off at 100 eV, G₀W₀'s gap is an unconverged 2.74 eV. Extrapolating the mesh, from 8 and 27 points, changes that by +0.03 eV. Extrapolating the basis, by runs with harder PAW files and cutoffs of up to 260 eV on a coarser mesh, and by a remainder that is fitted to higher cutoffs in small cells, changes it by +0.13 eV. The numerical error is about ±0.06 eV, mostly from the basis."]}, "run_times": {"this_property": ["G₀W₀@r²SCAN quasiparticle energies with their ground state, 3 runs (12 atoms): from 34 s (2×2×2 k-mesh, 806 bands, 100 eV screening cutoff) to 62 s (6 k-points, 860 bands, 105 eV screening cutoff) on 4 vCPUs (AMD EPYC), summing to 2.2 min.", "G₀W₀@r²SCAN quasiparticle energies with their ground state, 2 runs (12 atoms): 34 s (3×3×3 k-mesh, 806 bands, 100 eV screening cutoff) and 59 s (6 k-points, 1,609 bands, 165 eV screening cutoff) on 16 vCPUs (AMD EPYC).", "G₀W₀@r²SCAN quasiparticle energies with their ground state (12 atoms, 6 k-points, 3,097 bands, 260 eV screening cutoff): 2.3 min on 60 vCPUs (Intel Xeon).", "r²SCAN+rVV10 single point with band energies (12 atoms, 36 k-points, bands at 8 k-points): 16 s on 4 vCPUs (AMD EPYC).", "r²SCAN single point, 2 runs (12 atoms): 14 s (36 k-points) and 30 s (120 k-points) on 4 vCPUs (AMD EPYC).", "r²SCAN single point with band energies, 2 runs (12 atoms, 36 k-points): 13 s (bands at 4 k-points) and 38 s (bands at 55 k-points) on 4 vCPUs (AMD EPYC).", "r²SCAN+SOC single point with band energies (12 atoms, 36 k-points, with a search for the band edges over many further k-points): 21 s on 16 vCPUs (AMD EPYC).", "Together these used 3.1 vCPU-hours."]}}